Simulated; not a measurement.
{"formula": "CdAl4Sb4S", "space_group": "R3m", "property": "infrared spectrum", "method": {"name": "r²SCAN+rVV10, from the harmonic vibrations at Γ and the Born charges, with the response to a field in r²SCAN", "program": "dft", "known_error": "In our tests of r²SCAN on 200 measured infrared and Raman lines of 41 crystals, half of the frequencies were within 1.6% and nine in ten within 7%, soft ones worst, but no intensity was compared with a measurement."}, "notes": ["By symmetry, the optical modes are 9A1 + 9E, seen in both Raman and infrared spectra.", "Only a few kinds of bond are examined in naming a mode's motion, so it may also stretch others.", "The lines are at their harmonic, transverse frequencies. Stability away from Γ wasn't calculated. Intensities are areas, averaged over directions and for a mole of the formula as it's written. A relative one has the largest as 100. Brackets give the direction of the field that is absorbed. Only the main shares of the kinetic energy are given.", "The values leave out spin–orbit coupling.", "The remaining notes are on the crystal's structure and ground state.", "Without spin–orbit coupling, a narrow gap in r²SCAN+rVV10 of a compound of Sb, Te, Hg or Tl can be too wide as well as too narrow.", "With spin–orbit coupling a gap in r²SCAN+rVV10 is usually too narrow, so it needn't be nearer the real one than the gap without."], "values": {"infrared_active_lines": 18, "strongest_line_cm-1": 323, "its_intensity_km_per_mol": 1317, "total_intensity_km_per_mol": 2861, "highest_polar_longitudinal_frequency_cm-1": 456, "lines": [{"frequency_cm-1": 33, "symmetry": "E (⊥ c)", "relative_intensity": 0, "raman_active": true, "kinetic_energy": "Sb 53%, Cd 30%"}, {"frequency_cm-1": 39, "symmetry": "E (⊥ c)", "relative_intensity": 0, "raman_active": true, "kinetic_energy": "Sb 68%, Cd 16%"}, {"frequency_cm-1": 48, "symmetry": "E (⊥ c)", "relative_intensity": 0, "raman_active": true, "kinetic_energy": "Sb 68%, Cd 16%"}, {"frequency_cm-1": 51, "symmetry": "E (⊥ c)", "relative_intensity": 0, "raman_active": true, "kinetic_energy": "Sb 74%, Al 15%"}, {"frequency_cm-1": 83, "symmetry": "A1 (∥ c)", "relative_intensity": 0, "raman_active": true, "kinetic_energy": "Sb 68%, Cd 25%"}, {"frequency_cm-1": 96, "symmetry": "A1 (∥ c)", "relative_intensity": 0, "raman_active": true, "kinetic_energy": "Sb 71%"}, {"frequency_cm-1": 141, "symmetry": "A1 (∥ c)", "relative_intensity": 1, "raman_active": true, "kinetic_energy": "Sb 86%"}, {"frequency_cm-1": 171, "symmetry": "A1 (∥ c)", "relative_intensity": 2, "raman_active": true, "kinetic_energy": "Sb 62%, Cd 34%"}, {"frequency_cm-1": 196, "symmetry": "E (⊥ c)", "relative_intensity": 24, "raman_active": true, "kinetic_energy": "S 85%", "motion": "stretches Cd–S"}, {"frequency_cm-1": 210, "symmetry": "A1 (∥ c)", "relative_intensity": 6, "raman_active": true, "kinetic_energy": "S 47%, Al 29%, Sb 16%", "motion": "shifts AlS groups"}, {"frequency_cm-1": 314, "symmetry": "E (⊥ c)", "relative_intensity": 0, "raman_active": true, "kinetic_energy": "Al 83%, Sb 17%", "motion": "stretches Al–Sb"}, {"frequency_cm-1": 316, "symmetry": "E (⊥ c)", "relative_intensity": 0, "raman_active": true, "kinetic_energy": "Al 83%, Sb 17%", "motion": "stretches Al–Sb"}, {"frequency_cm-1": 320, "symmetry": "E (⊥ c)", "relative_intensity": 2, "raman_active": true, "kinetic_energy": "Al 82%, Sb 17%", "motion": "stretches Al–Sb"}, {"frequency_cm-1": 322, "symmetry": "A1 (∥ c)", "relative_intensity": 31, "raman_active": true, "kinetic_energy": "Al 86%", "motion": "stretches Al–Sb"}, {"frequency_cm-1": 323, "symmetry": "E (⊥ c)", "relative_intensity": 100, "raman_active": true, "kinetic_energy": "Al 82%, Sb 17%", "motion": "stretches Al–Sb"}, {"frequency_cm-1": 329, "symmetry": "A1 (∥ c)", "relative_intensity": 3, "raman_active": true, "kinetic_energy": "Al 93%", "motion": "stretches Al–Sb"}, {"frequency_cm-1": 331, "symmetry": "A1 (∥ c)", "relative_intensity": 0, "raman_active": true, "kinetic_energy": "Al 90%", "motion": "stretches Al–Sb"}, {"frequency_cm-1": 441, "symmetry": "A1 (∥ c)", "relative_intensity": 47, "raman_active": true, "kinetic_energy": "Al 61%, S 39%", "motion": "stretches Al–S"}]}, "structure": {"cell": {"a": 4.325, "c": 52.529}, "sites": [["Cd", "3a", 0, 0, 0], ["Al", "3a", 0, 0, 0.1961], ["Al", "3a", 0, 0, 0.3936], ["Al", "3a", 0, 0, 0.5973], ["Al", "3a", 0, 0, 0.7948], ["Sb", "3a", 0, 0, 0.1452], ["Sb", "3a", 0, 0, 0.5465], ["Sb", "3a", 0, 0, 0.744], ["Sb", "3a", 0, 0, 0.9475], ["S", "3a", 0, 0, 0.3504]], "relaxed_in": "r²SCAN+rVV10", "starting_structure": "a calculated one, made by putting other elements into a structure from the Materials Project or the Crystallography Open Database and relaxing it with the learned potential PET-OMat"}, "ground_state": {"method": "r²SCAN+rVV10", "program": "dft", "energy_above_hull_meV_per_atom": 16, "magnetic_order": "none"}, "notes_on_the_results": {"notes": ["The Born charges, as means over directions and each element's atoms, are 2.26 for Cd, 1.91 for Al, −1.77 for Sb and −2.84 for S. A line's dipole needn't follow from the mean Born charges, since their principal values run from 1.46 to 2.83 for Al, from −1.97 to −1.36 for Sb and from −3.95 to −2.28 for S."]}, "run_times": {"this_property": ["r²SCAN+rVV10 finite-difference Γ-point phonons with their ground state (10 atoms, 100 k-points): 72 s on 16 vCPUs (AMD EPYC).", "r²SCAN DFPT permittivity and Born charges with their ground state (10 atoms, 100 k-points, 200-point k-mesh for the density and further k-points of its own for the field's response): 58 s on 16 vCPUs (AMD EPYC).", "Together these used 35 vCPU-minutes."]}}